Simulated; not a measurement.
{"formula": "Mg2Ag5In2", "space_group": "Amm2", "property": "optical response and colour of a metal", "method": {"name": "r²SCAN", "program": "dft", "known_error": "In our tests on 21 metals, its reflectance near 633 nm missed the measured one by 4 percentage points in the median, but by 19 to 28 in copper, TiN and AuAl₂, and in an earlier test by 38 in VN."}, "notes": ["The spectrum is that of independent particles, without local fields or spin–orbit coupling. The free electrons' damping isn't calculated, but taken as 0.1 eV. The transitions between bands are smeared by 0.1 eV, and their lifetimes, which would smooth peaks and dips, are left out.", "A reflectance is a flat surface's at normal incidence, and the colour is that of its mirror reflection in daylight. They and ε are means over polarisations. The film is free-standing and has that mean ε, and the sunlight is AM1.5G. The sphere is far smaller than the wavelength, and a value for a range is a mean over photon energy.", "r²SCAN puts the filled d bands of Ag too high, so any transitions from them begin too low, in a true metal by some tenths of an eV.", "The lowest plasmon is taken as the first energy at which ε₁ rises through zero with an ε₂ under 2, or under 5 if that zero is sharp. The strongest peak of energy loss can lie far higher. Over 8 eV ε₁ often grazes zero, so the plasmon can be many eV wide, and another zero could have counted. Its energy hasn't been tested against measurement."], "caution": "The crystal's structure or ground state is in some doubt; see the notes after the results.", "structure": {"cell": {"a": 8.613, "b": 4.742, "c": 8.257}, "sites": [["Mg", "4c", 0.3154, 0, 0], ["Ag", "2a", 0, 0, 0.0043], ["Ag", "4c", 0.1682, 0, 0.6686], ["Ag", "4c", 0.3366, 0, 0.3328], ["In", "2a", 0, 0, 0.3367], ["In", "2b", 0.5, 0, 0.6661]], "relaxed_in": "r²SCAN", "starting_structure": "a calculated one from the Alexandria database"}, "values": {"unscreened_plasma_energy_of_free_electrons_eV": 6.39, "least_unscreened_plasma_energy_over_polarisations_eV": 5.42, "polarisation_of_plasmon_and_onset": "along b", "lowest_plasmon_eV": 9.77, "interband_onset_eV": null, "reflectance_percent": {"450 nm": 75, "550 nm": 70, "633 nm": 72, "650 nm": 72}, "permittivity_at_633_nm": {"ε1": -18, "ε2": 31}, "interband_ε2": {"0.5 eV": 32, "0.75 eV": 22, "1 eV": 26, "1.25 eV": 28, "1.5 eV": 38, "2 eV": 29, "3 eV": 9.9, "5 eV": 1.8}, "plasmonic_quality_−ε1/ε2_at_633_nm": 0.57, "colour_CIELAB": {"L*": 87, "a*": 1, "b*": -3, "C*": 3}, "sunlight_absorbed_by_an_opaque_piece_percent": 29, "daylight_through_a_10_nm_film_percent": 14, "width_of_hyperbolic_range_eV": 0.0, "absorption_of_a_small_sphere_in_water_um2_per_um3": {"400 to 700 nm": 9.6, "700 to 1350 nm": 3.8}, "mean_interband_ε2_from_800_to_2500_nm": 27}, "ground_state": {"method": "r²SCAN", "program": "dft", "energy_above_hull_meV_per_atom": 53, "magnetic_order": "none"}, "notes_on_the_results": {"notes": ["The free electrons' plasma energy is 6.39 eV (5.4 along a, 6.8 along b and 6.8 along c). The plasmon is given for light polarised along b, where the crystal conducts best. With the transitions between bands, the lowest plasmon lies at 9.77 eV, where that polarisation's ε₁ rises through zero and ε₂, with the free electrons' part, is 1.4.", "Up to 8 eV, the mean ε₂ of the transitions between bands has a local peak of 43 at 1.7 eV. For light polarised along b, the ε₂ of the transitions between bands is already over 1 at 0.3 eV, the lowest energy that is looked at, so no onset is given. A clear window, in which it stays under 1 just above the plasmon, is looked for only where the plasmon lies under 5 eV.", "At 633 nm, depending on the polarisation, it reflects 76% along a, 69% along b and 70% along c, a contrast of 7 points.", "Between 0.5 and 5 eV, a small sphere of it in water absorbs with its most prominent peak at 4.92 eV, where its cross-section for each volume is 277 μm² per μm³ and ε is −3.2 + 1.8i. The sphere's plasmon needs ε₁ near −3.5 and a small ε₂.", "From 0.98 eV to 1.70 eV, ε₁ is negative for one polarisation and positive for another. But to count as hyperbolic it has to be larger in size than ε₂ in both, and no such range is 0.05 eV wide. Within that stretch it comes nearest at 1.27 eV, where ε is 12 + 39i along a, −8.2 + 25i along b and −7.4 + 27i along c.", "The remaining notes are on the crystal's structure and ground state.", "The crystal's relaxation moved far from the starting structure.", "The crystal's structure is within 0.1 Å of space group P-6m2."]}, "run_times": {"this_property": ["r²SCAN single point with independent-particle optics (9 atoms, 405 k-points, 122 bands, k·p interpolation between the k-points): 2.4 min on 4 vCPUs (AMD EPYC)."]}}